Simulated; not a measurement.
{"formula": "Sb2Te2Se", "space_group": "R-3m", "property": "lattice thermal conductivity", "of": {"temperature_K": 600}, "method": {"name": "the phonons' Boltzmann equation with three-phonon, four-phonon and isotope scattering, and wave-like tunnelling between branches, on forces from r²SCAN+rVV10", "program": "The DFT code, phono3py 4.13 and FourPhonon 1.3, with our own scripts for the force constants", "known_error": "In our tests near 300 K, some in PBEsol, crystals that were too anharmonic for this method or had imaginary modes came out at 0.3 to 4 times the measured value."}, "notes": ["Wavevectors q are in the reciprocal axes of the conventional cell.", "The values leave out spin–orbit coupling.", "The remaining notes are on the crystal's structure and ground state.", "The ground state's two gaps alone don't show whether spin–orbit coupling has inverted the bands.", "Without spin–orbit coupling, a narrow gap in r²SCAN+rVV10 of a compound of Sb, Te, Hg or Tl can be too wide as well as too narrow.", "With spin–orbit coupling a gap in r²SCAN+rVV10 is usually too narrow, unless the bands are inverted, so it needn't be nearer the real one than the gap without."], "caution": "Some of these results are doubtful; see the notes after them.", "structure": {"cell": {"a": 4.199, "c": 30.501}, "sites": [["Sb", "6c", 0, 0, 0.3919], ["Te", "6c", 0, 0, 0.218], ["Se", "3a", 0, 0, 0]], "relaxed_in": "r²SCAN+rVV10", "starting_structure": "a measured one from the Crystallography Open Database"}, "values": {"conductivity_W_per_m_K": null}, "ground_state": {"method": "r²SCAN+rVV10", "program": "dft", "energy_above_hull_meV_per_atom": 0, "magnetic_order": "none"}, "notes_on_the_results": {"notes": ["The conductivity isn't settled, since at 600 K the calculated widths of its phonons are on average 8.4% of their frequencies, and we trust this perturbation theory only up to 8%. The fitted force constants give no imaginary phonon.", "Much of the heat would pass by tunnelling between modes, which this method overestimates in a crystal of weakly bound layers, chains or molecules. The solution itself came to 0.99 W/(m K), as a mean over directions. That and the figures below may be far off, and count as no values. In our tests, crystals that were too anharmonic mostly came out at 0.4 to 0.9 times their measured conductivities, but CuI at 4 times. The force constants were fitted to the forces in 114 randomly displaced supercells, without the long-range forces of Born charges, for which the crystal's gap in r²SCAN+rVV10 is too narrow.", "By direction, the solution came to 1.29 W/(m K) in the plane of a and b, and 0.39 along c. The lowest isn't settled, since much of it is tunnelling between modes, which this method overestimates across weakly bound layers or chains.", "The heat capacity is 1.33 MJ/(m³ K). In displacements as large as classical thermal motion's, the cubic forces are 27% of the harmonic ones. The strongest bonds set that figure, which says little of a loosely held atom. Over all the modes, most of which carry little heat, the phonons' widths are on average 8.4% of their frequencies. Four-phonon collisions make 15% of the scattering of those that carry the heat.", "Half of the heat is carried by phonons below 31 cm⁻¹, and nine tenths below 102, in a spectrum that reaches 184. Half is carried by free paths of over 11 nm, in modes that hold 1.6% of the heat capacity. Half is carried by phonons that are faster than 1.6 km/s, and half by those that live longer than 7.1 ps. These medians follow whichever modes still carry the heat, so more scattering can raise them.", "By frequency, in steps of 20 cm⁻¹ from zero, the shares of the heat are 29, 35, 13, 7, 6, 5 and 3%, with 4% above 140. By branch, counted from the lowest at each wavevector, the first 6 carry 25, 24, 26, 3, 3 and 3%, and the other 9 together 17%.", "These are the 8 modes with the largest shares of the heat on this mesh of 2,601 wavevectors, each with its number of equivalent wavevectors, its frequency, speed and lifetime, and their joint share: branch 3 at q = (1/17, 0, 0), ×6, 19 cm⁻¹, 3.4 km/s, 20 ps, 3.8%; branch 3 at q = (1/17, 0, 1/3), ×6, 19 cm⁻¹, 3.1 km/s, 28 ps, 3.3%; branch 3 at q = (0, 0, 1/3), ×2, 8 cm⁻¹, 2.2 km/s, 170 ps, 3.0%; branch 3 at q = (0, 1/17, 1/3), ×6, 22 cm⁻¹, 3.2 km/s, 17 ps, 2.2%; branch 1 at q = (1/17, 0, 0), ×6, 9 cm⁻¹, 1.8 km/s, 43 ps, 2.1%; branch 2 at q = (1/17, 0, 0), ×6, 11 cm⁻¹, 2.0 km/s, 29 ps, 2.0%; branch 2 at q = (0, 1/17, 1/3), ×6, 10 cm⁻¹, 1.7 km/s, 46 ps, 1.8%; branch 1 at q = (0, 1/17, 1/3), ×6, 9 cm⁻¹, 1.4 km/s, 66 ps, 1.5%. The modes nearest Γ also stand for the longer waves that the mesh misses, so their shares, and those of the lowest frequencies, depend on the mesh.", "It would be 19% higher without four-phonon scattering, the same with one isotope of each element, and 1% lower by relaxation times, which treat every collision as resisting the flow. Tunnelling between modes gives 21% of it, or 0.21 W/(m K), which is left out of the shares of the heat above. Tunnelling isn't calculated again for any figure in grains, with one isotope or without four-phonon scattering. Our own correction for the longest sound waves, which phono3py's mesh samples poorly, gives 7% of the conductivity. In grains of 100 nm, whose walls scatter every phonon, it is 0.84 W/(m K), or 85% as much.", "At 600 K its phonons are strongly damped. Heat then also shifts their frequencies, which is left out, and can change the value by a third or more.", "A separate calculation of its harmonic spectrum, by frozen waves, found no imaginary mode at its own wavevectors.", "The remaining notes are on the crystal's structure and ground state.", "Learned potentials relaxed some other structures of this formula and put them higher, and DFT didn't calculate them, so one may still be lower."]}, "run_times": {"this_property": ["Drawing of randomly displaced supercells: 1 s on 4 vCPUs (Intel Xeon).", "r²SCAN+rVV10 single point, 118 runs: from 14 s (20 atoms, 24 k-points) to 91 s (30 atoms, 18 k-points) on 16 vCPUs, summing to 57 min.", "phono3py and FourPhonon, phonon Boltzmann transport with three-phonon scattering and randomly sampled four-phonon processes, after a fit of force constants to given forces (5 atoms, 2,601 three-phonon q-points): 3.5 min on 16 vCPUs (Intel Xeon).", "Together these used 16 vCPU-hours."]}}